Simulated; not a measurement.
{"title": "Dissociative adsorption, on bare Ru(0001): ZnEt₂ dissociates at its bond to Et", "sort": "dissociative adsorption", "process": "Steps of this sort occur in chemical vapour and atomic layer deposition. These molecules and this surface are one of many combinations that were calculated for comparison, and need not be a working process.", "equation": "ZnEt₂ → ZnEt* + Et*", "notation": "A star marks what is bound to the surface. Et is ethyl.", "surface": "bare Ru(0001)", "molecules": ["ZnEt₂, diethylzinc (DEZ)"], "series": [{"series": "on several surfaces: ZnEt₂ dissociates at its bond to Et", "what_changes": "the surface", "here": "bare Ru(0001)"}, {"series": "on bare Ru(0001): ZnEt₂ loses one Et after another, the first as it arrives from the gas", "what_changes": "the number of ligands already lost", "here": 0}], "method": {"slab": "The slab was cut from the bulk crystal, with 4 atomic layers. The lowest 2 are held at the bulk's places. The cell has r²SCAN+rVV10's own lattice constants. For this record DFT relaxed all but the 32 held atoms of the slab's 64 (Ru₆₄), in a periodic cell of 10.79 by 10.79 Å at 120° (1.01 nm²) that is 25 Å high.", "dft": "Plane-wave PAW DFT in our DFT code, with a cutoff of 510 eV (around which the plane waves fade out), a 3×3 mesh of k-points shifted from Γ by 0.5 and 0.5 of a step, Gaussian smearing of 0.2 eV and a dipole correction. Each gas is one molecule in a box, at the same cutoff. Structures were converged on r²SCAN+rVV10's own forces, to 0.03 eV/Å unless a doubt says otherwise, by our optimiser, in which a learned potential only chooses the next point. Each energy is then a single point with a search for lower electronic states, magnetic ones included. The values in rev-vdW-DF2 and RPBE are such single points on r²SCAN+rVV10's structures, and not those methods' own minima or saddles. RPBE has no dispersion term, so can put a state that dispersion binds, as it does a large adsorbed molecule, far too high.", "search": "Paths were searched with the potential PET-MAD (PET-MAD-S 1.6, learned from r²SCAN without spin), with D3(BJ) added. From 6 choices of reacting atoms it relaxed 160 poses with the bonds half made, tried to climb from 32 of them to saddles, and drove the bonds from 20 other starts, and found 3 paths, repeats included. The choices were of these sorts: over one Ru atom; with the molecule's Zn brought to a Ru atom bonded to nine Ru, and its C to a Ru atom bonded to nine Ru. A second learned potential made 128 further searches for saddles and relaxed 200 poses of the adsorbed gas. One of the lowest paths was then tried in DFT. A lower path, or another reaction altogether, may exist. Any barrier between the gas and the path's start wasn't searched for in DFT.", "zero_point_terms": "They are harmonic, from the vibrations of 16 atoms at and around the reacting bonds, with all the others held. Each is for r²SCAN+rVV10's own states, and needn't suit a method whose value is between others."}, "known_errors": ["This sort of step missed our check against measurements. Against 10 barriers from the gas to the dissociation of H₂, CH₄ and NH₃ on elemental metals, derived from experiments, r²SCAN+rVV10 was off by 0.34 eV on average (55% of their mean size), and too low in 9. Of 24 differences over 0.3 eV between those cases, r²SCAN+rVV10 had the right sign in 24, and was off by 0.26 eV (35%) on average. Most of the references are for a rigid face, where ours relaxes. That of H₂ on Ru is on the way in from the gas, where ours is a later saddle. No precursor was checked.", "In 97 random steps of this kind, searched with one potential, a second search with twice the tries found a path more than 0.1 eV lower, or one with no barrier, in 16, where barriers averaged 0.9 eV. Three slower ones hadn't ended, and neither search can find a mechanism that wasn't among its routes.", "On our structures, mostly of non-metals, VASP's single points repeated 133 of r²SCAN+rVV10's barriers to 0.008 eV on average (1% of their mean size), and 159 reaction energies to 0.012 eV (1%). A finer k-mesh moved such values by under 0.01 eV on average (under 1%), and by 0.17 eV at most.", "Energies are electronic ones, extrapolated to no smearing, with no zero-point, thermal or entropy terms and no spin–orbit coupling. They hold for this slab and coverage, and the slab's size wasn't varied for this case."], "reacting_bonds": {"site_and_mechanism": "over one Ru atom", "bonds_to_break": ["Zn65–C74"], "pairs_that_the_search_drew_together": ["Zn65–Ru55", "C74–Ru55"]}, "outcome": "No barrier was found along this path. DFT followed it downhill to the reacted state. It starts 0.56 eV below the reactants apart, with the gas's nearest atom 3.4 Å from one of the surface's.", "values": [{"quantity": "barrier from the path's start to its end", "definition": "No saddle was found, in r²SCAN+rVV10. The other methods didn't test that.", "eV": {"r²SCAN+rVV10": 0.0}}, {"quantity": "reaction energy", "definition": "The energy of the path's end less that of the reactants apart. It's negative where the step releases energy. The product is the minimum in which this path ends, and may not be the lowest.", "eV": {"r²SCAN+rVV10": -2.62, "rev-vdW-DF2": -2.22, "RPBE": -0.8}, "agreement": "The slab's 2 methods with dispersion agree on the sign, and span 0.40 eV, or 15% of r²SCAN+rVV10's value. RPBE, without dispersion, has the same sign as r²SCAN+rVV10.", "zero_point_term_to_add_eV": {"r²SCAN+rVV10": -0.04}}, {"quantity": "reaction energy to the lowest product found", "definition": "The same equation's energy, to the lowest product of a separate search over sites and conformers, which a learned potential proposed and DFT relaxed. No path to that product was calculated. This case's series take this value. Its route or site, before it relaxed: over one Ru atom. In it Zn65 is bonded to C74, Ru64, Ru60 and Ru59; C67 is bonded to H71, H72, C66, Ru55, Ru50 and Ru51.", "eV": {"r²SCAN+rVV10": -2.73, "rev-vdW-DF2": -2.37, "RPBE": -1.01}, "agreement": "The slab's 2 methods with dispersion agree on the sign, and span 0.36 eV, or 13% of r²SCAN+rVV10's value. RPBE, without dispersion, has the same sign as r²SCAN+rVV10."}], "states": {"about": "All of these are r²SCAN+rVV10's, unless a key names another method. An atom's number is its place in the cell, and a bonded neighbour is any atom within about 1.3 times the sum of the covalent radii, which at a saddle can be a mere contact. Energies count from the surface before the step, with any arriving gas far away. Where a molecule has no bound empty level, its LUMO is a state of its box. A d band's centre is taken from 10 eV below the Fermi level to 5 eV above. The dipole is the whole cell's, and is positive where its positive end is on top.", "in_order": [{"state": "the surface before the step", "is": "a minimum", "bonded_neighbours_Å": {"Ru55": "9 Ru at 2.57 to 2.70"}, "bader_charges_e": {"Ru55": -0.06}, "work_function_eV": 5.15, "d_band_centres_from_the_fermi_level_eV": {"Ru55": -1.65}, "dipole_e_Å": 0.02}, {"state": "the arriving gas", "is": "a molecule of ZnC₄H₁₀", "lengths_Å": {"Zn65–C74": 1.93}, "bonded_neighbours_Å": {"Zn65": "C67 1.93, C74 1.93", "C74": "H79 1.10, H78 1.10, C73 1.53, Zn65 1.93"}, "bader_charges_e": {"Zn65": 0.78, "C74": -0.31}, "homo_lumo_gap_eV": {"r²SCAN+rVV10": 5.15}}, {"state": "the path's start", "is": "no minimum, but the point from which DFT's free relaxation began, as the potential's search placed it", "energy_eV": -0.56, "lengths_Å": {"Zn65–C74": 1.95, "Zn65–Ru55": 3.87, "C74–Ru55": 3.82}}, {"state": "the path's end", "is": "a minimum", "energy_eV": -2.62, "lengths_Å": {"Zn65–C74": 3.05, "Zn65–Ru55": 2.74, "C74–Ru55": 2.18}, "bonded_neighbours_Å": {"Ru55": "C74 2.18, 9 Ru at 2.61 to 2.80, Zn65 2.74", "Zn65": "C67 1.96, Ru54 2.58, Ru50 2.65, Ru55 2.74", "C74": "H78 1.10, H79 1.17, C73 1.52, Ru55 2.18, Ru56 2.35"}, "bader_charges_e": {"Ru55": 0.06, "Zn65": 0.51, "C74": -0.27, "sum over the atoms from the gas": -0.1}, "work_function_eV": 4.6, "dipole_e_Å": 0.32, "other_bonds_since_the_reactants": "Ru50–Zn65, Ru54–Zn65, Ru56–C74 and Ru56–H79 formed"}]}, "structures": {"about": "Positions in Å of the reacting groups and the atoms that hold them, with the vacuum along +z. The slab is periodic in its plane, so two bonded atoms may be printed a cell apart. The minima and saddles are r²SCAN+rVV10's.", "the path's start": "Ru50 0.00 3.12 12.31; Ru54 2.69 3.12 12.32; Ru55 1.35 5.45 12.32; Ru56 0.00 7.79 12.31; Zn65 1.58 4.41 16.04; C66 2.24 2.38 17.99; C67 2.39 2.71 16.49; H68 2.72 1.42 18.24; H69 2.71 3.13 18.62; H70 1.20 2.30 18.30; H71 1.94 1.91 15.88; H72 3.45 2.74 16.22; C73 0.61 6.73 17.45; C74 0.76 6.18 16.02; H75 0.13 7.71 17.47; H76 0.00 6.07 18.08; H77 1.57 6.83 17.95; H78 -0.22 6.12 15.53; H79 1.36 6.86 15.41", "the path's end": "Ru50 -0.03 3.11 12.31; Ru54 2.73 3.11 12.30; Ru55 1.32 5.52 12.40; Ru56 0.00 7.77 12.32; Zn65 1.42 3.70 14.44; C66 0.51 4.56 17.15; C67 1.40 3.56 16.40; H68 0.49 4.34 18.22; H69 0.87 5.58 17.04; H70 -0.52 4.53 16.80; H71 1.08 2.54 16.60; H72 2.44 3.64 16.73; C73 2.14 7.24 14.93; C74 0.92 6.70 14.20; H75 1.87 7.87 15.78; H76 2.78 6.42 15.28; H77 2.82 7.91 14.33; H78 0.35 6.03 14.86; H79 0.15 7.58 14.18"}, "run_times": ["search for the step's paths with the learned potential PET-MAD and D3(BJ) (79 atoms): 2,061 s on 16 vCPUs (AMD EPYC).", "first guesses at the step's saddles with the learned potential PET-MAD and D3(BJ) (79 atoms): 232 s on 16 vCPUs (Intel Xeon).", "searches for saddles and their ends with a learned potential, and not DFT, 2 runs (79 atoms): 48 to 247 s each on one shared H100.", "relaxations with a learned potential, and not DFT, 2 runs (79 atoms): 39 to 46 s each on one shared H100.", "checks of the proposed structures with the learned potential PET-MAD and D3(BJ), 2 runs (79 atoms): 24 to 77 s each on 8 vCPUs (AMD EPYC).", "r²SCAN+rVV10 relaxation in our DFT code, with the learned potential PET-MAD choosing the steps, 6 runs (64 to 79 atoms): 105 to 746 s each on 16 vCPUs (AMD EPYC, Intel Xeon).", "r²SCAN+rVV10 single point in our DFT code, with a search for lower electronic states, 8 runs (64 to 79 atoms): 568 to 1,165 s each on 16 vCPUs (AMD EPYC, Intel Xeon).", "r²SCAN+rVV10 relaxation of a molecule in our DFT code, with the learned potential PET-MAD choosing the steps (15 atoms): 26 s on 8 vCPUs (AMD EPYC).", "r²SCAN+rVV10 single point of a molecule in our DFT code, with a search for lower electronic states (15 atoms): 30 s on 8 vCPUs (AMD EPYC).", "r²SCAN+rVV10 search for saddles and their ends in our DFT code, with the learned potential PET-MAD choosing the steps (79 atoms): 952 s on 16 vCPUs (AMD EPYC).", "search for the lowest product with the learned potential PET-MAD and D3(BJ) (79 atoms): 330 s on 16 vCPUs (AMD EPYC).", "rev-vdW-DF2 single point in our DFT code, with a search for lower electronic states, 3 runs (64 to 79 atoms): 333 to 438 s each on 16 vCPUs (AMD EPYC).", "RPBE single point in our DFT code, with a search for lower electronic states, 3 runs (64 to 79 atoms): 264 to 382 s each on 16 vCPUs (AMD EPYC).", "rev-vdW-DF2 single point of a molecule in our DFT code, with a search for lower electronic states (15 atoms): 25 s on 8 vCPUs (Intel Xeon).", "RPBE single point of a molecule in our DFT code, with a search for lower electronic states (15 atoms): 13 s on 8 vCPUs (Intel Xeon).", "r²SCAN+rVV10 force constants by finite differences in our DFT code, 2 runs (64 to 79 atoms): 195 to 6,018 s each on 16 vCPUs (AMD EPYC, Intel Xeon).", "r²SCAN+rVV10 force constants by finite differences in our DFT code (15 atoms): 472 s on 8 vCPUs (Intel Xeon)."]}